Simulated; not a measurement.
{"title": "Selective deposition: a molecule's loss from a full layer of EtOH [ethanol] on bare cubic TaN(100), distorted, by heat", "notation": "A star marks what is bound to the surface. Where an atom or a bond is called the face's, it may be the layer's.", "scope": "Only a few sorts of loss were searched, and “the by-product” is whatever leaves the layer. The molecule's going back as it came isn't among them. What a scission leaves on the metal wasn't followed further. No other isomer of what leaves was searched.", "series": [{"series": "Selective deposition: a molecule's loss from a layer of EtOH [ethanol] on each surface, by heat", "what_changes": "the surface"}, {"series": "Selective deposition: a molecule's loss from a layer of each inhibitor on bare cubic TaN(100), distorted, by heat", "what_changes": "the inhibitor"}], "method": {"slab": "The slab was cut from the bulk crystal, with 3 atomic layers. The lowest is held at the bulk's places. The best arrangements from annealing with the learned potential PET-MAD-S were at most 0.01 eV lower in DFT. It carries a layer of C₂H₅O from EtOH, held by O–Ta bonds (EtOH → C₂H₅O* + ½ H₂), with 12 in the cell, or 7.8 per nm². Learned potentials proposed that packing, and it's full by our own criterion. For each sort of loss up to three molecules were tried, from the half that the potential finds better held (or the nearest pairs, for a disulfide), and the easiest is given. A weaker one may go sooner, and the last ones later. For this record DFT relaxed all but the 32 held atoms of the slab's 192 (Ta₄₈C₂₄H₆₀N₄₈O₁₂), in a periodic cell of 12.41 by 12.41 Å at 90° (1.54 nm²) that is 25 Å high.", "dft": "Plane-wave PAW DFT, with a cutoff of 540 eV (around which the plane waves fade out), a 3×3 mesh of k-points centred on Γ, Gaussian smearing of 0.2 eV and a dipole correction. Each gas is one molecule in a box, at the same cutoff. Structures were converged on r²SCAN+rVV10's own forces, to 0.03 eV/Å unless a doubt says otherwise, by our optimiser, in which a learned potential only chooses the next point. Each energy is then a single point with a search for lower electronic states, magnetic ones included. The values in optB88-vdW, rev-vdW-DF2 and RPBE are such single points on r²SCAN+rVV10's structures, and not those methods' own minima or saddles. RPBE has no dispersion term, so can put a state that dispersion binds, as it does a large adsorbed molecule, far too high.", "search_for_reactions": "The sorts of reaction were chosen by rule, from the molecule's groups and the face's sites. Each was searched with the potential PET-MAD (PET-MAD-S 1.6, learned from r²SCAN without spin), with D3(BJ) added, from many conformers at a few sites of each kind, by climbing from half-made bonds and by driving them. It would flatten this face, so its forces on the face's atoms were shifted to vanish at DFT's structure. DFT followed the likeliest paths of the likeliest sorts, going by their tops and by how firmly their products are held. A product is its own path's, where one was joined, and a lower one may lie at another site. A saddle has a negative curvature in DFT, and was followed down on both sides unless its outcome says otherwise. No barrier was searched for between the layer and a path's own start. A lower path, or another reaction altogether, may exist.", "warnings": "The optimiser's points go through the program's interface for dynamics, which can warn of a trajectory's energy whenever the search jumps to an unrelated structure. A real change of electronic state at a given structure shows against its single point, and is then listed as a doubt.", "states": "All of these are r²SCAN+rVV10's, unless a key names another method. An atom's number is its place in the cell, and a bonded neighbour is any atom within about 1.3 times the sum of the covalent radii, which at a saddle can be a mere contact. Energies count from the surface before the step, with any arriving gas far away. An imaginary wavenumber is from DFT's curvature along a direction that the optimiser's model gave, so its size is a lower limit. Atoms' moments are Hirshfeld's. The dipole is the whole cell's, and is positive where its positive end is on top. Lists of vibrations hold the other atoms still, and so can give a smaller imaginary one. Positions are those of the molecule and the atoms that hold it, with the vacuum along +z."}, "known_errors": ["This method's transition states missed our check against measurements: r²SCAN+rVV10 put 18 of 19, mostly of small molecules on silicon and metals, lower against the gas than experiments do, and was off by 0.38 eV on average (76% of their mean size, or 3.7 decades in a rate at 250 °C), and rev-vdW-DF2 by 0.30 eV (59%). A second check judged r²SCAN+rVV10's mean errors by pass marks that we fixed beforehand. Its measurements are mostly of small molecules, and its desorptions mostly of weakly bound ones, near 200 K. The 55 free-energy barriers to desorption from metals were 22% off, mostly too high, which passes, but is no better than guessing one value for all (rev-vdW-DF2 was 30% off, mostly too low, and misses). Without Au and Ag r²SCAN+rVV10's error is 32%, which would miss. The 31 on bare oxides and graphite were 18% off, which passes (rev-vdW-DF2 was 29% off, and misses). The 20 prefactors of desorption were 1.5 decades off, mostly too high, which only just passes, but is no better than guessing one value for all. The 16 free-energy barriers to a first reaction on metals were 26% off, mostly too low, which misses (rev-vdW-DF2 was 26% off, mostly too low, and misses). The 14 free-energy barriers to a layer's decomposition on metals were 51% off, mostly too high, which misses, and is no better than guessing one value for all (rev-vdW-DF2 was 50% off, and misses). The worst was four times too high, in a perfect layer that left its fragments no free site, and 3 more layers gave no value. The 10 chances that a precursor reacts at a collision were 4.2 decades off, too high in 8, which misses, and is no better than guessing one value for all (rev-vdW-DF2 was 4.0 decades off, too high in 8, and misses). About half of those references are our estimates from the dose that saturates a face, whereas the calculation is for its best site. The 12 chances that H₂ or CH₄ reacts at a collision with a metal were 1.6 decades off, too high in 12, which passes (rev-vdW-DF2 was 1.0 decades off, too high in 10, and passes). The 43 full layers' densities were 27% off, which misses. On metals the outcome was right for 42 of 43 molecules that react on heating, and 18 of 27 that leave whole, which misses. Another 5 of its slowest cases hadn't ended. No rate was checked for a precursor of Mo, Ru or Hf, on a native oxide, or for any precursor on a layer.", "Outside the rates, energies are electronic ones, extrapolated to no smearing, with no zero-point, thermal or entropy terms and no spin–orbit coupling. They hold for this slab and coverage, and the slab's size wasn't varied for this case.", "The layer is one small, perfect patch, and its neighbours' rearranging adds noise to every energy. A molecule beside a gap, a step or an earlier loss may go much sooner. One that has made further bonds to the face or to its neighbours, which this layer leaves out, may go much later.", "These are calculated steps on ideal slabs, and no forecast of whether or where a film grows, even where the methods agree. A rule that we built on such steps called 22 of 50 published cases of selective deposition rightly (44%), where always saying “no selectivity” gets 25.", "The TaN(100) slab isn't in its lowest form. The values here count from the slab as it was prepared, unless they say otherwise. We didn't test whether a state has taken a lower form.", "Our TaN(100) has only three planes, which may be too few. "], "doubts": ["Real cubic TaN has vacancies. This perfect, thin slab distorts, which lifts one top N in four and lowers the energy by about 0.17 eV for each top Ta. That pattern is this cell's, not a measured one, and an adsorbate can change it.", "Some of these results are doubtful; see the notes after them."], "reactions": [{"sort": "loss of an alkene", "equation": "C₂H₅O* → C₂H₄ + OH*", "outcome": "DFT joined no sound path from the reactants to the product. A proposed top converged to a saddle, which wasn't followed down.", "doubts": ["Some of these results are doubtful; see the notes after them."], "reference": "Its energies count from another form of the surface, 0.08 eV above the prepared one in r²SCAN+rVV10.", "values": [{"quantity": "energy of the highest saddle, from the surface before it", "eV": {"optB88-vdW": 1.45, "rev-vdW-DF2": 1.53, "RPBE": 1.11}}, {"quantity": "reaction energy with the by-product in the gas, from the surface before it", "eV": {"r²SCAN+rVV10": 0.6, "optB88-vdW": 0.51, "rev-vdW-DF2": 0.45, "RPBE": -0.62}, "agreement": "The slab's 3 methods with dispersion agree on the sign, and span 0.15 eV, or 25% of r²SCAN+rVV10's value. RPBE, without dispersion, has the opposite sign to r²SCAN+rVV10."}], "notes": ["The path was built on another form of the surface, to which the potential relaxed it. In DFT that lies 0.08 eV above the prepared one, whose place it takes as the reference.", "optB88-vdW's values are less sure, since the program warned of the saddle (unconfirmed state).", "In optB88-vdW the atoms' moments differ much from r²SCAN+rVV10's in the surface before the step, the surface after the step and the saddle.", "rev-vdW-DF2's values are less sure, since the program warned of the saddle (unconfirmed state).", "In rev-vdW-DF2 the atoms' moments differ much from r²SCAN+rVV10's in the surface before the step, the surface after the step and the saddle.", "RPBE's values are less sure, since the program warned of the saddle (changed order, unconfirmed state)."], "states": [{"state": "the saddle", "lengths_Å": {"H140–O139": 1.32, "O139–C138": 3.47, "C137–H140": 1.31}, "imaginary_wavenumber_per_cm": 1517, "bonded_neighbours_Å": {"C137": "H141 1.09, H142 1.09, H140 1.31, C138 1.39", "C138": "H143 1.08, H144 1.08, C137 1.39", "O139": "Ta73 1.78", "H140": "C137 1.31"}, "bader_charges_e": {"C137": -0.14, "C138": -0.07, "O139": -1.04, "H140": 0.39}, "moments_muB": {"cell": -0.5, "C137": -0.05, "C138": -0.43, "O139": -0.01, "H140": -0.04}, "work_function_eV": 3.3, "dipole_e_Å": 0.2}, {"state": "the surface after the step", "is": "a minimum", "lengths_Å": {"H140–O139": 0.98}, "bonded_neighbours_Å": {"O139": "H140 0.98, Ta73 1.92", "H140": "O139 0.98"}, "bader_charges_e": {"O139": -1.19, "H140": 0.61}, "moments_muB": {"cell": -0.06, "O139": 0.0, "H140": 0.0}, "work_function_eV": 3.18, "dipole_e_Å": 0.3}], "vibrations_at_its_top": {"method": "r²SCAN+rVV10, harmonic, with imaginary wavenumbers written as negative", "moving_atoms": "C2H5O", "zero_point_energy_less_the_reactants_eV": -0.3, "wavenumbers_per_cm": [3231, 3148, 3137, 3056, 1538, 1445, 1301, 1283, 1226, 1202, 943, 916, 834, 800, 690, 354, 302, 215, 197, 175, 160, 100, 89, -1519]}, "positions_Å": {"the saddle": "Ta73 10.82 4.64 10.78; C137 11.40 4.94 15.07; C138 10.57 4.33 16.01; O139 10.72 4.61 12.56; H140 10.98 4.73 13.84; H141 12.39 4.51 14.94; H142 11.38 6.03 15.05; H143 10.73 3.30 16.31; H144 9.71 4.83 16.43", "the surface after the step": "Ta73 10.89 4.65 10.46; O139 10.79 4.44 12.37; H140 10.71 3.50 12.65"}, "notes_on_the_results": {"doubts": ["Its saddle is DFT's version of a proposed path's top, and wasn't joined to the reactants and the product, so a higher one may lie on the way.", "The single point of the surface before the step, whose energy is the one used, lies 0.05 eV below the run that made its structure, so the two are probably in different electronic states.", "The single point of the surface after the step has a force of 0.27 eV/Å, where the run that made its structure had 0.03. That run had no spin, and the single point has moments.", "The single point of the saddle, whose energy is the one used, lies 0.23 eV below the run that made its structure, so the two are probably in different electronic states.", "The program warned of the electronic state or energy of the saddle (changed order)."]}}, {"sort": "O–C scission", "equation": "C₂H₅O* → C₂H₅* + O*", "reacting_bonds": {"where_the_product's_search_began": "with the C brought to a Ta atom bonded to five N and one O, for the first molecule that was tried", "bonds_to_break": ["O131–C130"], "pairs_that_the_search_drew_together": ["C130–Ta72"]}, "outcome": "No path for this step was found, so the barrier is unknown. The search ended thus: “The search hadn't ended after 388 DFT calculations.” The product is the lowest that a separate search with the potential found, relaxed by DFT.", "doubts": ["Some of these results are doubtful; see the notes after them."], "reference": "Its energies count from another form of the surface, 0.08 eV above the prepared one in r²SCAN+rVV10.", "values": [{"quantity": "reaction energy with all the products on the surface, from the surface before it", "eV": {"r²SCAN+rVV10": -0.46, "optB88-vdW": -0.49, "rev-vdW-DF2": -0.22, "RPBE": -0.85}, "agreement": "The slab's 3 methods with dispersion agree on the sign, and span 0.27 eV, or 59% of r²SCAN+rVV10's value. RPBE, without dispersion, has the same sign as r²SCAN+rVV10."}], "notes": ["The path was built on another form of the surface, to which the potential relaxed it. In DFT that lies 0.08 eV above the prepared one, whose place it takes as the reference.", "In optB88-vdW the atoms' moments differ much from r²SCAN+rVV10's in the surface before the step and the surface after the step.", "In rev-vdW-DF2 the atoms' moments differ much from r²SCAN+rVV10's in the surface before the step and the surface after the step."], "states": [{"state": "the surface after the step", "is": "a minimum", "energy_eV": -0.46, "lengths_Å": {"O131–C130": 2.73, "C130–Ta72": 2.19}, "bonded_neighbours_Å": {"Ta72": "O131 1.86, O107 1.86, O99 2.10, N87 2.05, C130 2.19", "C130": "H136 1.09, H135 1.09, C129 1.53, Ta72 2.19", "O131": "Ta72 1.86, Ta76 2.02"}, "bader_charges_e": {"Ta72": 2.66, "C130": -0.38, "O131": -1.16}, "moments_muB": {"cell": 0.09, "Ta72": -0.01, "C130": 0.0, "O131": 0.0}, "work_function_eV": 3.03, "dipole_e_Å": 0.44, "other_bonds_since_the_reactants": "Ta72–O99 and Ta72–O131 formed, and N56–Ta72, Ta72–N83, Ta72–N84 and Ta72–N88 parted"}], "notes_on_the_results": {"doubts": ["The single point of the surface before the step, whose energy is the one used, lies 0.05 eV below the run that made its structure, so the two are probably in different electronic states.", "The single point of the surface after the step, whose energy is the one used, lies 0.08 eV below the run that made its structure, so the two are probably in different electronic states."]}}, {"sort": "loss of a β hydrogen", "equation": "C₂H₅O* → C₂H₄O + H*", "outcome": "DFT joined no sound path from the reactants to the product. Nor did it find a saddle near the proposed top.", "doubts": ["Some of these results are doubtful; see the notes after them."], "reference": "Its energies count from another form of the surface, 0.08 eV above the prepared one in r²SCAN+rVV10.", "values": [{"quantity": "energy of the constrained top, from the surface before it", "eV": {"r²SCAN+rVV10": 0.99, "optB88-vdW": 0.85, "rev-vdW-DF2": 0.87, "RPBE": 0.92}, "agreement": "The slab's 3 methods with dispersion agree on the sign, and span 0.14 eV, or 14% of r²SCAN+rVV10's value. RPBE, without dispersion, has the same sign as r²SCAN+rVV10."}, {"quantity": "reaction energy with the by-product in the gas, from the surface before it", "eV": {"r²SCAN+rVV10": 2.16, "optB88-vdW": 1.98, "rev-vdW-DF2": 1.87, "RPBE": 0.47}, "agreement": "The slab's 3 methods with dispersion agree on the sign, and span 0.29 eV, or 13% of r²SCAN+rVV10's value. RPBE, without dispersion, has the same sign as r²SCAN+rVV10."}], "notes": ["The path was built on another form of the surface, to which the potential relaxed it. In DFT that lies 0.08 eV above the prepared one, whose place it takes as the reference.", "In optB88-vdW the atoms' moments differ much from r²SCAN+rVV10's in the surface before the step, the surface after the step and the constrained top.", "In rev-vdW-DF2 the atoms' moments differ much from r²SCAN+rVV10's in the surface before the step, the surface after the step and the constrained top."], "states": [{"state": "the constrained top", "lengths_Å": {"C130–H135": 1.95, "H135–Ta75": 1.86, "O131–Ta76": 2.08}, "bonded_neighbours_Å": {"Ta75": "H135 1.86, N91 2.17, N90 2.19, N59 2.21, N86 2.24, N87 2.25", "Ta76": "O131 2.08, N60 2.18, N87 2.20, N92 2.21, N88 2.22, N91 2.25", "C130": "H136 1.09, O131 1.26, C129 1.49", "O131": "C130 1.26, Ta76 2.08", "H135": "Ta75 1.86"}, "bader_charges_e": {"Ta75": 1.96, "Ta76": 2.1, "C130": 0.87, "O131": -1.25, "H135": -0.41}, "moments_muB": {"cell": 0.27, "Ta75": 0.0, "Ta76": 0.01, "C130": 0.0, "O131": 0.0, "H135": 0.0}, "work_function_eV": 2.99, "dipole_e_Å": 0.44}, {"state": "the surface after the step", "is": "a minimum", "lengths_Å": {"H143–Ta76": 3.45}, "bonded_neighbours_Å": {"Ta73": "H143 1.79, N89 2.13, N92 2.16, N85 2.21, N88 2.23, N57 2.32", "Ta76": "O131 1.92, N91 2.16, N92 2.20, N87 2.24, N88 2.27, N60 2.27", "H143": "Ta73 1.79"}, "bader_charges_e": {"Ta73": 2.08, "Ta76": 2.29, "H143": -0.46}, "moments_muB": {"cell": 0.15, "Ta73": 0.0, "Ta76": 0.0, "H143": 0.0}, "work_function_eV": 3.16, "dipole_e_Å": 0.3, "other_bonds_since_the_reactants": "Ta73–H143 formed"}], "notes_on_the_results": {"doubts": ["Its top is no saddle, but a structure on the way that stands in for one, so it's rough.", "The single point of the surface before the step, whose energy is the one used, lies 0.05 eV below the run that made its structure, so the two are probably in different electronic states.", "The single point of the surface after the step has a force of 0.29 eV/Å, where the run that made its structure had 0.02. That run had no spin, and the single point has moments."]}}], "rates": {"about": "Rates are by transition-state theory, from each named method's energies on r²SCAN+rVV10's structures, with a value for each temperature. The spread is the range of the methods' logarithms. rev-vdW-DF2 and optB88-vdW are close kin, so their agreement shows little. Gases are ideal, with their translation, rigid rotation, symmetry number and spin. Calculated vibrations are r²SCAN+rVV10's harmonic ones, of the whole molecule and of the surface's light atoms that it engages. A small imaginary one counts as real, and any under 50 cm⁻¹ is raised to that. Estimated vibrations come from a rule of ours, which turns a gas's rigid motions into soft vibrations and is fitted to calculated ones, so their prefactors are only typical ones. On 919 calculated states, most of them outside that fit, it misses the free energy's thermal part by 12% on average (about 13-fold in a rate at 280 °C), and by far more with bulky ligands, so it's shifted to match a like calculated state where there is one. Every site is taken to cover 0.2 nm², to match the calculated one, to ignore its neighbours and to trap each molecule that strikes it while it's empty. Desorption follows from that by detailed balance. “At once” marks a constant over kT/h, about 10¹³ s⁻¹, where this theory fails and no spread is given. A reaction's rate is how fast an unreacted site is converted for good, if that were its only reaction. A product can fall back until its by-product leaves, or until a further step uses it up, which is assumed to take a second. Only the time that a site spends unreacted is counted, so a rate can exceed that step's. A layer's group that leaves as a molecule counts as lost only once it's in the gas. Tunnelling, other conformers and a weakly bound molecule's free gliding are left out, so the spread isn't the whole error. These are single steps on an ideal face, and not rates of growth.", "celsius": [150, 250, 350, 450], "reactions": [{"equation": "C₂H₅O* → C₂H₄ + OH*", "vibrations": "calculated and estimated", "over_its_transition_state": {"log10_prefactor_per_second_at_250_C": 14.6, "arrhenius_activation_energy_eV_at_250_C": {"r²SCAN+rVV10": 1.35, "rev-vdW-DF2": 1.32, "optB88-vdW": 1.24}, "log10_rate_constant_per_second": {"rev-vdW-DF2": [-1.1, 1.8, 3.9, 5.4], "optB88-vdW": [-0.2, 2.6, 4.6, 6.0]}}, "log10_rate_per_site_per_second_if_it_were_the_only_reaction": {"rev-vdW-DF2": [-1.1, 1.8, 3.9, 5.4], "optB88-vdW": [-0.2, 2.6, 4.6, 6.0]}}, {"equation": "C₂H₅O* → C₂H₅* + O*", "note": "No path was found, so it has no rate."}, {"equation": "C₂H₅O* → C₂H₄O + H*", "note": "A constrained structure stands in for its transition state, so its rate is rough.", "vibrations": "estimated", "over_its_transition_state": {"log10_prefactor_per_second_at_250_C": 14.6, "log10_rate_constant_per_second": {"r²SCAN+rVV10": [5.3, 7.1, 8.3, 9.2], "rev-vdW-DF2": [6.7, 8.2, 9.2, 10.0], "optB88-vdW": [7.0, 8.4, 9.4, 10.2], "spread": [1.7, 1.3, 1.1, 1.0]}}, "log10_rate_per_site_per_second_if_it_were_the_only_reaction": {"r²SCAN+rVV10": [-6.7, -2.2, 0.8, 3.0], "rev-vdW-DF2": [-3.3, 0.6, 3.1, 5.0], "optB88-vdW": [-4.6, -0.5, 2.2, 4.2], "spread": [3.4, 2.8, 2.3, 2.0]}}]}, "notes_on_the_results": {"doubts": ["The layer is crowded, in that its weakest molecule gains 0.7 eV less than a lone one in r²SCAN+rVV10. Any one molecule's loss can relieve that, so a fast loss may only thin the layer.", "In C₂H₅O* → C₂H₅* + O* nothing was followed to the gas. Its products were reached by no joined path, and may still lie far above their lowest places. So the molecule may decompose nearly as fast as it crosses that top.", "In the products of C₂H₅O* → C₂H₅* + O* one of the face's Ta atoms has moved 2.7 Å from its site, which their energy includes.", "The single point of the surface alone, whose energy is the one used, lies 0.05 eV below the run that made its structure, so the two are probably in different electronic states."]}, "run_times": ["r²SCAN+rVV10 relaxation, with the learned potential PET-MAD choosing the steps, 5 runs (185 to 192 atoms): 1,332 to 2,930 s each on 16 vCPUs (AMD EPYC).", "r²SCAN+rVV10 single point, with a search for lower electronic states, 12 runs (185 to 192 atoms): 2,496 to 5,953 s each on 32 vCPUs (AMD EPYC, Intel Xeon).", "search for the step's paths with the learned potential PET-MAD and D3(BJ), 3 runs (192 atoms): 4,407 to 7,949 s each on 32 vCPUs (AMD EPYC).", "r²SCAN+rVV10 search for saddles and their ends in the DFT code, with the learned potential PET-MAD choosing the steps, 3 runs (192 atoms): 54,011 to 54,240 s each on 16 vCPUs (AMD EPYC).", "search for the lowest product with the learned potential PET-MAD and D3(BJ), 3 runs (192 atoms): 697 to 1,116 s each on 32 vCPUs (AMD EPYC, Intel Xeon).", "r²SCAN+rVV10 search near a path's top in the DFT code, with the learned potential PET-MAD choosing the steps, 7 runs (192 atoms): 1,608 to 13,975 s each on 16 vCPUs (AMD EPYC, Intel Xeon).", "rev-vdW-DF2 single point, with a search for lower electronic states, 6 runs (185 to 192 atoms): 554 to 1,334 s each on 32 vCPUs (AMD EPYC, Intel Xeon).", "optB88-vdW single point, with a search for lower electronic states, 6 runs (185 to 192 atoms): 526 to 1,424 s each on 32 vCPUs (AMD EPYC, Intel Xeon).", "RPBE single point, with a search for lower electronic states, 6 runs (185 to 192 atoms): 2,053 to 3,468 s each on 32 vCPUs (AMD EPYC, Intel Xeon).", "r²SCAN+rVV10 relaxation of a molecule in the DFT code, with the learned potential PET-MAD choosing the steps, 2 runs (6 to 7 atoms): 22 s each on 8 vCPUs (AMD EPYC).", "r²SCAN+rVV10 single point of a molecule in the DFT code, with a search for lower electronic states, 2 runs (6 to 7 atoms): 18 to 32 s each on 8 vCPUs (AMD EPYC).", "rev-vdW-DF2 single point of a molecule in the DFT code, with a search for lower electronic states, 2 runs (6 to 7 atoms): 16 to 50 s each on 8 vCPUs (AMD EPYC).", "optB88-vdW single point of a molecule in the DFT code, with a search for lower electronic states, 2 runs (6 to 7 atoms): 26 to 51 s each on 8 vCPUs (AMD EPYC, Intel Xeon).", "RPBE single point of a molecule in the DFT code, with a search for lower electronic states, 2 runs (6 to 7 atoms): 15 to 31 s each on 8 vCPUs (AMD EPYC, Intel Xeon).", "r²SCAN+rVV10 force constants by finite differences in the DFT code, 2 runs (192 atoms): 5,607 to 6,284 s each on 16 vCPUs (AMD EPYC)."]}